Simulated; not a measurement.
{"series": "Ions by the loss of Me from GeHₙMeCl, in the gas", "what_changes": "the number of H ligands, n", "about": "These values are gathered from the members' own records, and the series may have further members that aren't given here. A pair of members is compared in the methods that have both. The methods disagree on it if two put it in opposite orders, each by more than any stated margin, and it's otherwise too close to tell if one is within that margin. Signs are counted likewise. A percentage is null where the mean size is within the margin. Agreement between methods doesn't show that they're right.", "quantities": [{"quantity": "the threshold at 0 K of dissociative attachment, with the electron on what is lost, in eV", "methods_and_checks": ["A threshold is the least energy that an electron has to bring for the parts at rest, with no barrier or resonance calculated, and a negative one means that the step gives out energy. Single points in PySCF, in a triple-zeta basis with diffuse functions (quadruple zeta for CCSD(T)), on ωB97X-D3(BJ) structures, with a shared spin–orbit shift and, unless the value is vertical, zero-point energy. A member may never have been made. Each ion has the lowest form that any start reached. Other isomers weren't searched for, and may lie lower. Thresholds of attachment aren't checked against measurements."], "members": [{"member": "e⁻ + GeMeCl → GeCl + CH3⁻", "ωB97M-V": 2.66, "PBE0-D3(BJ)": 2.73, "r²SCAN-D4": 2.65, "B2GP-PLYP-D3(BJ)": 2.72, "CCSD(T)": 2.66}, {"member": "e⁻ + GeHMeCl → GeHCl + CH3⁻", "ωB97M-V": 1.67, "PBE0-D3(BJ)": 1.9, "r²SCAN-D4": 1.9, "B2GP-PLYP-D3(BJ)": 1.81, "CCSD(T)": 1.7}, {"member": "e⁻ + GeH2MeCl → GeH2Cl + CH3⁻", "ωB97M-V": 3.31, "PBE0-D3(BJ)": 3.37, "r²SCAN-D4": 3.24, "B2GP-PLYP-D3(BJ)": 3.4, "CCSD(T)": 3.36}], "agreement": {"margin": 0.05, "all methods": {"on_each_member's_sign": {"agree": 3, "disagree": 0}, "on_each_pair's_order": {"agree": 3, "disagree": 0}}, "PBE0-D3(BJ) against ωB97M-V": {"on_each_member's_sign": {"agree": 3, "disagree": 0}, "on_each_pair's_order": {"agree": 3, "disagree": 0}, "mean_difference": 0.12, "mean_absolute_difference_as_percent_of_the_mean_size": 4.7, "mean_absolute_difference_in_changes_between_members_as_percent_of_their_mean_size": 10.4}, "r²SCAN-D4 against ωB97M-V": {"on_each_member's_sign": {"agree": 3, "disagree": 0}, "on_each_pair's_order": {"agree": 3, "disagree": 0}, "mean_difference": 0.05, "mean_absolute_difference_as_percent_of_the_mean_size": 4.1, "mean_absolute_difference_in_changes_between_members_as_percent_of_their_mean_size": 18.3}, "B2GP-PLYP-D3(BJ) against ωB97M-V": {"on_each_member's_sign": {"agree": 3, "disagree": 0}, "on_each_pair's_order": {"agree": 3, "disagree": 0}, "mean_difference": 0.0967, "mean_absolute_difference_as_percent_of_the_mean_size": 3.8, "mean_absolute_difference_in_changes_between_members_as_percent_of_their_mean_size": 4.9}, "CCSD(T) against ωB97M-V": {"on_each_member's_sign": {"agree": 3, "disagree": 0}, "on_each_pair's_order": {"agree": 3, "disagree": 0}, "mean_difference": 0.0267, "mean_absolute_difference_as_percent_of_the_mean_size": 1.0, "mean_absolute_difference_in_changes_between_members_as_percent_of_their_mean_size": 3.0}}}, {"quantity": "the threshold at 0 K of dissociative ionisation, in eV", "methods_and_checks": ["A threshold is the least energy that an electron has to bring for the parts at rest, with no barrier or resonance calculated, and a negative one means that the step gives out energy. Single points in PySCF, in a triple-zeta basis with diffuse functions (quadruple zeta for CCSD(T)), on ωB97X-D3(BJ) structures, with a shared spin–orbit shift and, unless the value is vertical, zero-point energy. A member may never have been made. Each ion has the lowest form that any start reached. Other isomers weren't searched for, and may lie lower. The check that follows covers only the members that are marked as within it. On 16 measured thresholds of dissociative ionisation (of halomethanes, three hydrides and three carbonyls), ωB97M-V is off by a mean of 0.25 eV (2.1%), which passes the limit of 3% that was set beforehand, as do its trends."], "members": [{"member": "e⁻ + GeMeCl → GeCl⁺ + CH3 + 2 e⁻", "ωB97M-V": 10.02, "PBE0-D3(BJ)": 10.08, "r²SCAN-D4": 10.0, "B2GP-PLYP-D3(BJ)": 10.01, "CCSD(T)": 10.09}, {"member": "e⁻ + GeHMeCl → GeHCl⁺ + CH3 + 2 e⁻", "ωB97M-V": 11.08, "PBE0-D3(BJ)": 11.11, "r²SCAN-D4": 11.01, "B2GP-PLYP-D3(BJ)": 11.07, "CCSD(T)": 11.18}, {"member": "e⁻ + GeH2MeCl → GeH2Cl⁺ + CH3 + 2 e⁻", "ωB97M-V": 11.31, "PBE0-D3(BJ)": 11.31, "r²SCAN-D4": 11.22, "B2GP-PLYP-D3(BJ)": 11.29, "CCSD(T)": 11.38}], "agreement": {"margin": 0.05, "all methods": {"on_each_member's_sign": {"agree": 3, "disagree": 0}, "on_each_pair's_order": {"agree": 3, "disagree": 0}}, "PBE0-D3(BJ) against ωB97M-V": {"on_each_member's_sign": {"agree": 3, "disagree": 0}, "on_each_pair's_order": {"agree": 3, "disagree": 0}, "mean_difference": 0.03, "mean_absolute_difference_as_percent_of_the_mean_size": 0.3, "mean_absolute_difference_in_changes_between_members_as_percent_of_their_mean_size": 4.7}, "r²SCAN-D4 against ωB97M-V": {"on_each_member's_sign": {"agree": 3, "disagree": 0}, "on_each_pair's_order": {"agree": 3, "disagree": 0}, "mean_difference": -0.06, "mean_absolute_difference_as_percent_of_the_mean_size": 0.6, "mean_absolute_difference_in_changes_between_members_as_percent_of_their_mean_size": 5.4}, "B2GP-PLYP-D3(BJ) against ωB97M-V": {"on_each_member's_sign": {"agree": 3, "disagree": 0}, "on_each_pair's_order": {"agree": 3, "disagree": 0}, "mean_difference": -0.0133, "mean_absolute_difference_as_percent_of_the_mean_size": 0.1, "mean_absolute_difference_in_changes_between_members_as_percent_of_their_mean_size": 0.8}, "CCSD(T) against ωB97M-V": {"on_each_member's_sign": {"agree": 3, "disagree": 0}, "on_each_pair's_order": {"agree": 3, "disagree": 0}, "mean_difference": 0.08, "mean_absolute_difference_as_percent_of_the_mean_size": 0.7, "mean_absolute_difference_in_changes_between_members_as_percent_of_their_mean_size": 2.3}}}, {"quantity": "the threshold at 0 K of dissociative attachment, with the electron on what remains, in eV", "methods_and_checks": ["A threshold is the least energy that an electron has to bring for the parts at rest, with no barrier or resonance calculated, and a negative one means that the step gives out energy. Single points in PySCF, in a triple-zeta basis with diffuse functions (quadruple zeta for CCSD(T)), on ωB97X-D3(BJ) structures, with a shared spin–orbit shift and, unless the value is vertical, zero-point energy. A member may never have been made. Each ion has the lowest form that any start reached. Other isomers weren't searched for, and may lie lower. Thresholds of attachment aren't checked against measurements."], "members": [{"member": "e⁻ + GeMeCl → GeCl⁻ + CH3", "ωB97M-V": 1.49, "PBE0-D3(BJ)": 1.33, "r²SCAN-D4": 1.12, "B2GP-PLYP-D3(BJ)": 1.43, "CCSD(T)": 1.42}, {"member": "e⁻ + GeHMeCl → GeHCl⁻ + CH3", "ωB97M-V": 0.47, "PBE0-D3(BJ)": 0.49, "r²SCAN-D4": 0.34, "B2GP-PLYP-D3(BJ)": 0.5, "CCSD(T)": 0.47}, {"member": "e⁻ + GeH2MeCl → GeH2Cl⁻ + CH3", "ωB97M-V": 1.03, "PBE0-D3(BJ)": 1.06, "r²SCAN-D4": 0.88, "B2GP-PLYP-D3(BJ)": 1.11, "CCSD(T)": 1.1}], "agreement": {"margin": 0.05, "all methods": {"on_each_member's_sign": {"agree": 3, "disagree": 0}, "on_each_pair's_order": {"agree": 3, "disagree": 0}}, "PBE0-D3(BJ) against ωB97M-V": {"on_each_member's_sign": {"agree": 3, "disagree": 0}, "on_each_pair's_order": {"agree": 3, "disagree": 0}, "mean_difference": -0.0367, "mean_absolute_difference_as_percent_of_the_mean_size": 7.0, "mean_absolute_difference_in_changes_between_members_as_percent_of_their_mean_size": 18.6}, "r²SCAN-D4 against ωB97M-V": {"on_each_member's_sign": {"agree": 3, "disagree": 0}, "on_each_pair's_order": {"agree": 3, "disagree": 0}, "mean_difference": -0.217, "mean_absolute_difference_as_percent_of_the_mean_size": 21.7, "mean_absolute_difference_in_changes_between_members_as_percent_of_their_mean_size": 23.5}, "B2GP-PLYP-D3(BJ) against ωB97M-V": {"on_each_member's_sign": {"agree": 3, "disagree": 0}, "on_each_pair's_order": {"agree": 3, "disagree": 0}, "mean_difference": 0.0167, "mean_absolute_difference_as_percent_of_the_mean_size": 5.7, "mean_absolute_difference_in_changes_between_members_as_percent_of_their_mean_size": 13.7}, "CCSD(T) against ωB97M-V": {"on_each_member's_sign": {"agree": 3, "disagree": 0}, "on_each_pair's_order": {"agree": 3, "disagree": 0}, "mean_difference": 0.0, "mean_absolute_difference_as_percent_of_the_mean_size": 4.7, "mean_absolute_difference_in_changes_between_members_as_percent_of_their_mean_size": 13.7}}}]}